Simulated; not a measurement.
{"formula": "RbCdGeAs2", "space_group": "P-1", "property": "band gap under pressure", "method": {"name": "r²SCAN+rVV10, from cells of slightly less and more volume with the shape and atoms relaxed, at 0 K", "program": "dft", "known_error": "In our tests of r²SCAN on nine mostly stiff crystals without moments, the gap's dE/d ln V was on average 1.0 eV from the measured one and its dE/dP 7 meV per GPa, though a soft crystal's error per GPa can be many times that."}, "caution": "Some of these results are doubtful; see the notes after them.", "values": {"gap_slope_with_pressure_meV_per_GPa": 41.9, "gap_slope_with_log_volume_eV": -1.13, "least_direct_gap_slope_with_log_volume_eV": -0.98, "hydrostatic_bulk_modulus_GPa": 27.0}, "structure": {"cell": {"a": 8.245, "b": 8.446, "c": 8.75, "alpha": 71.27, "beta": 75.53, "gamma": 73.67}, "sites": [["Rb", "2i", 0.0472, 0.2281, 0.1783], ["Rb", "2i", 0.0604, 0.1947, 0.6876], ["Cd", "2i", 0.4726, 0.8259, 0.6686], ["Cd", "2i", 0.4947, 0.8984, 0.1863], ["Ge", "2i", 0.3455, 0.5513, 0.5254], ["Ge", "2i", 0.4562, 0.5858, 0.0989], ["As", "2i", 0.2608, 0.445, 0.3308], ["As", "2i", 0.2677, 0.8674, 0.4637], ["As", "2i", 0.2795, 0.4088, 0.8172], ["As", "2i", 0.3008, 0.8715, 0.966]], "relaxed_in": "r²SCAN+rVV10", "starting_structure": "a measured one from the Crystallography Open Database"}, "ground_state": {"method": "r²SCAN+rVV10", "program": "dft", "energy_above_hull_meV_per_atom": 0, "band_gap_eV": 1.04, "magnetic_order": "none"}, "notes_on_the_results": {"notes": ["With 2% less and more volume (steps of 0.02 in ln V), and the shape and atoms relaxed, the pressure changes by +0.57 and −0.51 GPa, which is a bulk modulus of 27.0 GPa. Each 1% of volume changes a by 0.57%, b by 0.31% and c by 0.17%, and the angles too.", "The r²SCAN+rVV10 gap changes by +25 meV when squeezed and by −20 meV when stretched, so dE/d ln V is −1.13 eV and dE/dP is 41.9 meV per GPa.", "The least direct gap changes by +22 meV when squeezed and by −17 meV when stretched, so its dE/d ln V is −0.98 eV and its dE/dP is 36.3 meV per GPa.", "A slope of under 1 eV in the volume is within the method's error, so even its sign is unsure.", "The remaining notes are on the crystal's structure and ground state.", "At its size, the gap in r²SCAN+rVV10 is typically 20 to 40% too narrow, by our tests, and can be under half the real one."]}, "run_times": {"this_property": ["r²SCAN+rVV10 relaxation in a fixed cell, 11 runs (20 atoms, 80 k-points): from 28 s (1 step) to 2.5 min (5 steps) on 16 vCPUs, summing to 11 min.", "r²SCAN+rVV10 single point with band energies, 3 runs (20 atoms, 3×3×3 k-mesh, bands at 64 k-points): 24 to 45 s each on 16 vCPUs, summing to 94 s.", "Together these used 3.4 vCPU-hours."]}}